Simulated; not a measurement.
{"formula": "LuV2O6", "space_group": "P-1", "property": "shifts of the vibrations at Γ with pressure", "method": {"name": "harmonic modes at Γ, from force constants by displacements in r²SCAN+U, in cells with 2% less and more volume, with the shape and atoms relaxed, in the same magnetic order", "program": "The DFT code, with our own scripts for the modes and their slopes", "known_error": "We haven't tested a magnet's slopes against measurement, but in 14 insulators without moments, half of 62 measured slopes, all under 10 cm⁻¹ per GPa, were met within 0.4."}, "notes": ["A Grüneisen parameter is −d ln ν/d ln V, and a slope is that times the frequency over the bulk modulus, both at zero pressure and 0 K.", "In our tests, two codes' Grüneisen parameters differed by up to 0.15 for lines above 170 cm⁻¹, and mostly by up to 0.4 for those from 90 to 150, and none under 90 was compared. For a line near 90 cm⁻¹ that pressure softens fast, they were −5.9 and −4.4.", "Polar modes are taken at their transverse frequencies.", "The cell's angles change too, so the axes' changes needn't add up to the volume's.", "The remaining notes are on the crystal's structure and ground state.", "r²SCAN+U can choose the wrong magnetic order, or give one to a crystal that really has none.", "A U can give moments to a compound with one d electron that really has none, as it does the metal SrVO₃, and VO₂, whose ions really pair.", "With a U, an order of the d orbitals can distort a crystal far more than it really does."], "caution": "The crystal's structure or ground state is in some doubt; see the notes after the results.", "values": {"highest_mode_slope_cm-1_per_GPa": 0.1, "highest_mode_gruneisen_parameter": 0.01, "least_gruneisen_parameter_of_modes_from_50_cm-1": null, "modes": [{"frequency_cm-1": 80, "symmetry": "Ag", "allowed_in": "Raman", "gruneisen_parameter": 1.9, "slope_cm-1_per_GPa": 1.4, "kinetic_energy_and_motion": "Lu 79%"}, {"frequency_cm-1": 97, "symmetry": "Ag", "allowed_in": "Raman", "gruneisen_parameter": 1.4, "slope_cm-1_per_GPa": 1.3, "kinetic_energy_and_motion": "Lu 94%"}, {"frequency_cm-1": 126, "symmetry": "Au", "allowed_in": "infrared", "gruneisen_parameter": 0.5, "slope_cm-1_per_GPa": 0.6, "kinetic_energy_and_motion": "Lu 46%, V 33%, O 21%"}, {"frequency_cm-1": 132, "symmetry": "Ag", "allowed_in": "Raman", "gruneisen_parameter": 0.0, "slope_cm-1_per_GPa": 0.0, "kinetic_energy_and_motion": "Lu 78%"}, {"frequency_cm-1": 149, "symmetry": "Au", "allowed_in": "infrared", "gruneisen_parameter": 2.0, "slope_cm-1_per_GPa": 2.8, "kinetic_energy_and_motion": "O 42%, Lu 40%, V 18%"}, {"frequency_cm-1": 156, "symmetry": "Au", "allowed_in": "infrared", "gruneisen_parameter": 1.2, "slope_cm-1_per_GPa": 1.7, "kinetic_energy_and_motion": "O 40%, Lu 40%, V 20%"}, {"frequency_cm-1": 172, "symmetry": "Ag", "allowed_in": "Raman", "gruneisen_parameter": 0.4, "slope_cm-1_per_GPa": 0.7, "kinetic_energy_and_motion": "O 76%, V 17%"}, {"frequency_cm-1": 181, "symmetry": "Ag", "allowed_in": "Raman", "gruneisen_parameter": 3.27, "slope_cm-1_per_GPa": 5.6, "kinetic_energy_and_motion": "O 70%, V 28%"}, {"frequency_cm-1": 186, "symmetry": "Au", "allowed_in": "infrared", "gruneisen_parameter": 0.5, "slope_cm-1_per_GPa": 0.9, "kinetic_energy_and_motion": "O 75%, V 22%"}, {"frequency_cm-1": 197, "symmetry": "Ag", "allowed_in": "Raman", "gruneisen_parameter": 2.11, "slope_cm-1_per_GPa": 3.9, "kinetic_energy_and_motion": "V 48%, O 48%"}, {"frequency_cm-1": 211, "symmetry": "Au", "allowed_in": "infrared", "gruneisen_parameter": 1.02, "slope_cm-1_per_GPa": 2.0, "kinetic_energy_and_motion": "O 72%, V 27%"}, {"frequency_cm-1": 216, "symmetry": "Ag", "allowed_in": "Raman", "gruneisen_parameter": 0.73, "slope_cm-1_per_GPa": 1.5, "kinetic_energy_and_motion": "V 56%, O 42%"}, {"frequency_cm-1": 226, "symmetry": "Au", "allowed_in": "infrared", "gruneisen_parameter": 2.23, "slope_cm-1_per_GPa": 4.8, "kinetic_energy_and_motion": "O 46%, V 45%"}, {"frequency_cm-1": 230, "symmetry": "Ag", "allowed_in": "Raman", "gruneisen_parameter": 0.12, "slope_cm-1_per_GPa": 0.2, "kinetic_energy_and_motion": "O 55%, V 39%"}, {"frequency_cm-1": 240, "symmetry": "Ag", "allowed_in": "Raman", "gruneisen_parameter": 0.54, "slope_cm-1_per_GPa": 1.2, "kinetic_energy_and_motion": "O 59%, V 37%"}, {"frequency_cm-1": 245, "symmetry": "Ag", "allowed_in": "Raman", "gruneisen_parameter": 1.26, "slope_cm-1_per_GPa": 2.9, "kinetic_energy_and_motion": "O 56%, V 42%"}, {"frequency_cm-1": 258, "symmetry": "Au", "allowed_in": "infrared", "gruneisen_parameter": 2.1, "slope_cm-1_per_GPa": 5.1, "kinetic_energy_and_motion": "O 78%"}, {"frequency_cm-1": 268, "symmetry": "Au", "allowed_in": "infrared", "gruneisen_parameter": 0.23, "slope_cm-1_per_GPa": 0.6, "kinetic_energy_and_motion": "O 88%"}, {"frequency_cm-1": 269, "symmetry": "Ag", "allowed_in": "Raman", "gruneisen_parameter": 1.02, "slope_cm-1_per_GPa": 2.6, "kinetic_energy_and_motion": "O 82%"}, {"frequency_cm-1": 271, "symmetry": "Ag", "allowed_in": "Raman", "gruneisen_parameter": 2.73, "slope_cm-1_per_GPa": 7.0, "kinetic_energy_and_motion": "O 64%, V 26%"}, {"frequency_cm-1": 282, "symmetry": "Au", "allowed_in": "infrared", "gruneisen_parameter": 1.33, "slope_cm-1_per_GPa": 3.6, "kinetic_energy_and_motion": "O 78%, V 22%"}, {"frequency_cm-1": 315, "symmetry": "Ag", "allowed_in": "Raman", "gruneisen_parameter": 1.24, "slope_cm-1_per_GPa": 3.7, "kinetic_energy_and_motion": "O 84%, V 15%"}, {"frequency_cm-1": 321, "symmetry": "Au", "allowed_in": "infrared", "gruneisen_parameter": 0.78, "slope_cm-1_per_GPa": 2.4, "kinetic_energy_and_motion": "O 70%, V 29%"}, {"frequency_cm-1": 341, "symmetry": "Au", "allowed_in": "infrared", "gruneisen_parameter": 0.95, "slope_cm-1_per_GPa": 3.1, "kinetic_energy_and_motion": "O 74%, V 23%"}, {"frequency_cm-1": 351, "symmetry": "Ag", "allowed_in": "Raman", "gruneisen_parameter": 0.77, "slope_cm-1_per_GPa": 2.6, "kinetic_energy_and_motion": "O 69%, V 30%"}, {"frequency_cm-1": 358, "symmetry": "Au", "allowed_in": "infrared", "gruneisen_parameter": 0.85, "slope_cm-1_per_GPa": 2.9, "kinetic_energy_and_motion": "O 86%"}, {"frequency_cm-1": 376, "symmetry": "Au", "allowed_in": "infrared", "gruneisen_parameter": 0.7, "slope_cm-1_per_GPa": 2.5, "kinetic_energy_and_motion": "O 68%, V 32%"}, {"frequency_cm-1": 376, "symmetry": "Ag", "allowed_in": "Raman", "gruneisen_parameter": 0.7, "slope_cm-1_per_GPa": 2.5, "kinetic_energy_and_motion": "O 76%, V 22%"}, {"frequency_cm-1": 409, "symmetry": "Ag", "allowed_in": "Raman", "gruneisen_parameter": 1.18, "slope_cm-1_per_GPa": 4.6, "kinetic_energy_and_motion": "O 84%, V 16%"}, {"frequency_cm-1": 414, "symmetry": "Ag", "allowed_in": "Raman", "gruneisen_parameter": 1.01, "slope_cm-1_per_GPa": 4.0, "kinetic_energy_and_motion": "O 78%, V 21%"}, {"frequency_cm-1": 421, "symmetry": "Au", "allowed_in": "infrared", "gruneisen_parameter": 0.36, "slope_cm-1_per_GPa": 1.4, "kinetic_energy_and_motion": "O 84%"}, {"frequency_cm-1": 428, "symmetry": "Au", "allowed_in": "infrared", "gruneisen_parameter": 0.76, "slope_cm-1_per_GPa": 3.1, "kinetic_energy_and_motion": "O 58%, V 41%"}, {"frequency_cm-1": 443, "symmetry": "Ag", "allowed_in": "Raman", "gruneisen_parameter": 0.46, "slope_cm-1_per_GPa": 1.9, "kinetic_energy_and_motion": "O 70%, V 29%"}, {"frequency_cm-1": 467, "symmetry": "Au", "allowed_in": "infrared", "gruneisen_parameter": 1.08, "slope_cm-1_per_GPa": 4.8, "kinetic_energy_and_motion": "O 69%, V 30%"}, {"frequency_cm-1": 479, "symmetry": "Ag", "allowed_in": "Raman", "gruneisen_parameter": 0.97, "slope_cm-1_per_GPa": 4.4, "kinetic_energy_and_motion": "O 94%"}, {"frequency_cm-1": 480, "symmetry": "Au", "allowed_in": "infrared", "gruneisen_parameter": 0.73, "slope_cm-1_per_GPa": 3.3, "kinetic_energy_and_motion": "O 87%"}, {"frequency_cm-1": 489, "symmetry": "Ag", "allowed_in": "Raman", "gruneisen_parameter": 0.43, "slope_cm-1_per_GPa": 2.0, "kinetic_energy_and_motion": "O 66%, V 34%"}, {"frequency_cm-1": 504, "symmetry": "Ag", "allowed_in": "Raman", "gruneisen_parameter": 0.64, "slope_cm-1_per_GPa": 3.1, "kinetic_energy_and_motion": "O 85%"}, {"frequency_cm-1": 508, "symmetry": "Au", "allowed_in": "infrared", "gruneisen_parameter": 0.87, "slope_cm-1_per_GPa": 4.2, "kinetic_energy_and_motion": "O 85%"}, {"frequency_cm-1": 548, "symmetry": "Au", "allowed_in": "infrared", "gruneisen_parameter": 0.48, "slope_cm-1_per_GPa": 2.5, "kinetic_energy_and_motion": "O 78%, V 22%; stretches V–O"}, {"frequency_cm-1": 614, "symmetry": "Au", "allowed_in": "infrared", "gruneisen_parameter": 0.56, "slope_cm-1_per_GPa": 3.2, "kinetic_energy_and_motion": "O 84%, V 15%; stretches V–O"}, {"frequency_cm-1": 655, "symmetry": "Ag", "allowed_in": "Raman", "gruneisen_parameter": 0.69, "slope_cm-1_per_GPa": 4.3, "kinetic_energy_and_motion": "O 91%; stretches V–O"}, {"frequency_cm-1": 684, "symmetry": "Ag", "allowed_in": "Raman", "gruneisen_parameter": 0.23, "slope_cm-1_per_GPa": 1.5, "kinetic_energy_and_motion": "O 87%; stretches V–O"}, {"frequency_cm-1": 720, "symmetry": "Ag", "allowed_in": "Raman", "gruneisen_parameter": 0.54, "slope_cm-1_per_GPa": 3.7, "kinetic_energy_and_motion": "O 88%; stretches V–O"}, {"frequency_cm-1": 722, "symmetry": "Au", "allowed_in": "infrared", "gruneisen_parameter": 0.28, "slope_cm-1_per_GPa": 1.9, "kinetic_energy_and_motion": "O 84%, V 16%; stretches V–O"}, {"frequency_cm-1": 782, "symmetry": "Au", "allowed_in": "infrared", "gruneisen_parameter": 0.48, "slope_cm-1_per_GPa": 3.5, "kinetic_energy_and_motion": "O 81%, V 19%; stretches V–O"}, {"frequency_cm-1": 796, "symmetry": "Ag", "allowed_in": "Raman", "gruneisen_parameter": 0.55, "slope_cm-1_per_GPa": 4.1, "kinetic_energy_and_motion": "O 78%, V 22%; stretches V–O"}, {"frequency_cm-1": 826, "symmetry": "Au", "allowed_in": "infrared", "gruneisen_parameter": 0.28, "slope_cm-1_per_GPa": 2.2, "kinetic_energy_and_motion": "O 92%; stretches V–O"}, {"frequency_cm-1": 833, "symmetry": "Au", "allowed_in": "infrared", "gruneisen_parameter": null, "slope_cm-1_per_GPa": null, "kinetic_energy_and_motion": "O 82%, V 18%; stretches V–O"}, {"frequency_cm-1": 836, "symmetry": "Ag", "allowed_in": "Raman", "gruneisen_parameter": -0.27, "slope_cm-1_per_GPa": -2.2, "kinetic_energy_and_motion": "O 86%; stretches V–O"}, {"frequency_cm-1": 880, "symmetry": "Ag", "allowed_in": "Raman", "gruneisen_parameter": 0.01, "slope_cm-1_per_GPa": 0.1, "kinetic_energy_and_motion": "O 86%; stretches V–O"}], "bulk_modulus_GPa": 105, "percent_change_of_axes_for_1_percent_of_volume": {"a": 0.41, "b": 0.46, "c": 0.18}}, "structure": {"cell": {"a": 5.083, "b": 6.584, "c": 7.247, "alpha": 74.67, "beta": 69.52, "gamma": 69.78}, "sites": [["Lu", "2i", 0.0266, 0.0337, 0.2197], ["V", "2i", 0.2476, 0.3572, 0.3547], ["V", "2i", 0.2823, 0.3794, 0.8333], ["O", "2i", 0.1415, 0.3836, 0.1238], ["O", "2i", 0.1774, 0.4487, 0.5865], ["O", "2i", 0.188, 0.1199, 0.8971], ["O", "2i", 0.1988, 0.1053, 0.4491], ["O", "2i", 0.3478, 0.7061, 0.2243], ["O", "2i", 0.381, 0.6923, 0.7439]], "relaxed_in": "r²SCAN+U (U = 1 eV on V)", "starting_structure": "a calculated one from the Alexandria database"}, "ground_state": {"method": "r²SCAN+U", "program": "dft", "energy_above_hull_meV_per_atom": 65, "magnetic_order": "antiferromagnetic", "kind_of_order_is_decided_in_this_method": false}, "notes_on_the_results": {"notes": ["The line at 833 cm⁻¹ moves too unevenly on the two sides to have a single slope. Squeezing and stretching give Grüneisen parameters of −0.16 and −0.34. Any other figure for such a line is the mean of the two sides', and counts as no value.", "A separate calculation of its harmonic spectrum, by frozen waves, found no imaginary mode at its own wavevectors.", "The remaining notes are on the crystal's structure and ground state.", "The crystal's relaxation began in space group C2/m with 9 atoms in the primitive cell, and didn't keep that symmetry.", "Against the structure on which the magnetic orders were first compared, the lowest one's relaxation strains the crystal by up to 1.5% and shifts atoms by up to 0.30 Å."]}, "run_times": {"this_property": ["r²SCAN+U relaxation in a fixed cell, 11 runs (36 atoms, 96 k-points, spin-polarised): from 85 s (2 steps) to 5.5 min (9 steps) on 16 vCPUs (AMD EPYC), summing to 39 min.", "r²SCAN+U finite-difference Γ-point phonons with their ground state, 3 runs (36 atoms, 60 k-points, spin-polarised): 39 to 90 min each on 16 vCPUs (AMD EPYC), summing to 3.5 h.", "Together these used 67 vCPU-hours."]}}